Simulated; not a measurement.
{"formula": "YAg2AsSe4", "space_group": "P2/m", "property": "Bader charges", "method": {"name": "r²SCAN, with Bader's analysis of the density", "program": "our DFT code", "known_error": "In our tests on over 100 crystals, our DFT code's and VASP's mean charges of an element differed by 0.01 e in the median, and by about 0.3 e at most, in perchlorates, where our DFT code's match a calculation with all the electrons."}, "notes": ["Sites are numbered by element in the order of the structure's list, and are given only where an element's atoms differ by 0.05 e or more.", "A Bader charge is not an oxidation state: in a salt it's usually smaller, and in an alloy it also counts how the atoms share the space.", "Our own script averages the atoms' charges, and gives any maximum of the density on a bond between two like atoms of a non-metal or metalloid to those atoms.", "The remaining notes are on the crystal's structure and ground state.", "r²SCAN puts Cu's and Ag's filled d levels too high, so such a compound's gap is typically 0.6 to 1.1 eV too narrow, and can close."], "values": {"mean_charges_e": {"Ag": 0.42, "Y": 1.94, "As": 0.63, "Se": -0.85}, "charges_of_unlike_sites_e": {"Se1": -0.97, "Se2": -0.74}, "mean_basin_volumes_Å3": {"Ag": 19.6, "Y": 15.0, "As": 18.4, "Se": 27.6}}, "structure": {"cell": {"a": 6.911, "b": 4.034, "c": 6.998, "beta": 110.17}, "sites": [["Ag", "1a", 0, 0, 0], ["Ag", "1f", 0, 0.5, 0.5], ["Y", "1e", 0.5, 0.5, 0], ["As", "1g", 0.5, 0, 0.5], ["Se", "2m", 0.259, 0, 0.7404], ["Se", "2n", 0.2592, 0.5, 0.2618]], "relaxed_in": "r²SCAN", "starting_structure": "a calculated one from the Alexandria database"}, "ground_state": {"method": "r²SCAN", "program": "our DFT code", "energy_above_hull_meV_per_atom": 80, "magnetic_order": "none"}, "run_times": {"this_property": ["Our DFT code, r²SCAN single point with Bader charges (8 atoms, 490 k-points): 13 s on 16 vCPUs (AMD EPYC)."]}}